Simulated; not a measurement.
{"subject": "Diffusion of one S adatom on Rh(111)", "series": ["Adatoms on Rh(111), in which the adatom changes", "S adatoms on metals' close-packed faces, in which the substrate's metal changes"], "substrate": "The cell has Rh₆₄ and one adatom, in 10.69 × 10.69 Å at 60°, and is 22.1 Å high. It was cut from the fcc crystal (a = 3.780 Å in PBEsol), with close-packed rows along x, and its lowest 32 atoms are held. The clean slab was relaxed in each semilocal method, also from one random shake, which found nothing lower by over 0.02 eV. No other reconstruction was tried, whatever the real face does.", "method": {"PBEsol": "Plane-wave PAW in the DFT code, with a cutoff of 420 eV (the middle of a smooth one), 3 × 3 k-points centred on Γ, Gaussian smearing of 0.15 eV extrapolated to zero, and a dipole correction. Sites and saddles were run without spin, unless a test of each found a lower magnetic state. Each site and saddle is converged to 0.03 eV/Å on DFT's own forces, and each saddle's DFT curvature along its path is negative or nearly zero, unless a doubt says otherwise. Forces had an SCF tolerance of 1e-6 eV an atom, which is looser than the default. Each energy had the default, and the program's search for lower electronic states. In a magnetic slab that search keeps the order of the slab's moments.", "r²SCAN+rVV10": "Converged in the same way at its own lattice constant (+0.2%), with a cutoff of 450 eV. Its points began at PBEsol's, and it had no search of its own for other sites or paths.", "RPBE": "Converged in the same way at its own lattice constant (+1.9%), with a cutoff of 420 eV. Its points began at PBEsol's, and it had no search of its own for other sites or paths.", "search": "The learned potential PET-MAD-S v1.6.0 and then PET-OMat-S v1.0.0, corrected to this case's 11 PBEsol points, proposed the structures. From 6 unlike places it found 2 sites and traced 1 path between sites. Exchange with the surface's atoms isn't covered. Every energy here is DFT's, but which sites a saddle joins, and the stability of each point in other directions, rest on that corrected potential.", "left_out": "The energies have no zero-point or thermal part, and no spin–orbit coupling. The cell is neutral, and the surface has no defects but those named."}, "known_errors": ["Against 87 measured barriers on flat faces, mostly of metals, r²SCAN+rVV10's median error is 26% (0.08 eV), more often too high than too low, which misses our mark of 20%. Between cases that share an adatom or a substrate and differ by over 0.1 eV, it has the right order in 169 of 186 pairs, with a mean error of 47% of the mean difference. The measurements have errors too, and those of different laboratories sometimes differ severalfold. On the 67 that all three have, the median errors are 25% in r²SCAN+rVV10, 26% in PBEsol and 19% in RPBE.", "Against 26 measured adsorption energies of metal atoms, nearly all on metals, r²SCAN+rVV10's median error is 26% (0.53 eV; always guessing the measured median gives 15%), and it binds too strongly in 21. That misses our mark of 10%.", "A harder search from other starts, begun on another potential, was made for 24 random cases of this sort. It changed none of 31 barriers by over 0.03 eV, and 2 more had a value in only one of the searches. Rearranged structures are only met by chance, and it met one over 0.1 eV below the usual search's lowest in 1 of those cases. In one its lowest site was 1.6 eV (20%) higher.", "In 15 random cases on flat metals, two more layers with a finer k-mesh and more vacuum changed barriers by a mean of 0.01 eV (2% of their mean size) and at most 0.03 eV, and adsorption energies by a mean of 0.04 eV (1% or less of their mean size) and at most 0.14 eV. In 1 case the larger cell gave no barrier. In one more the two cells' lowest sites were unlike structures, 2.8 eV apart.", "In 11 random cases on flat metals, a wider cell changed barriers by a mean of 0.01 eV (3% of their mean size) and at most 0.07 eV, and adsorption energies by a mean of 0.04 eV (1% of their mean size) and at most 0.11 eV. In one more the two cells' lowest sites were unlike structures, 1.1 eV apart."], "meanings": "An adsorption energy is from the clean slab and the free atom, and is negative where the atom binds. A barrier for hopping is the highest saddle on the lowest route that was found from the adatom's lowest site to a copy of it, less that site's energy. A structure counts as rearranged, and not as a site, if an atom of the slab has left its place, or if the adatom lies over 2 Å below where it would touch the slab from above (by covalent radii).", "doubts": ["Some of these results are doubtful; see the notes after them."], "energies_eV": {"barrier for hopping, in the easiest direction": {"PBEsol": 0.505, "r²SCAN+rVV10": 0.502, "RPBE": 0.472}, "adsorption energy": {"PBEsol": -6.028, "r²SCAN+rVV10": -5.705, "RPBE": -4.999}}, "agreement_between_methods": ["The barrier for hopping spans 0.033 eV among these 3 methods, or 7% of their mean size.", "The adsorption energy spans 1.029 eV among these 3 methods, or 18% of their mean size.", "They agree on the sign of each energy that more than one of them gives."], "rates_per_second": {"about": "At 25, 100, 250 and 400 °C, for crossing one copy of that saddle from the site that its barrier counts from, by transition-state theory with no tunnelling or recrossing. Every method takes PBEsol's prefactors, which treat the adatom alone, on a held slab, as a quantum harmonic oscillator. The prefactors haven't been checked against measurements, and an error of 0.1 eV in a barrier changes a rate 49-fold at 25 °C and 5.6-fold at 400 °C.", "hopping, in the easiest direction": {"prefactor": "6.2e12, 6.1e12, 6.1e12, 6.0e12 (from vibrations of 7.2, 7.2 and 10.8 THz at the site, and 8.7 and 10.7 THz across the saddle)", "PBEsol": "1.8e4, 9.3e5, 8.3e7, 1.0e9", "r²SCAN+rVV10": "2.0e4, 1.0e6, 8.8e7, 1.1e9", "RPBE": "6.5e4, 2.6e6, 1.7e8, 1.8e9", "fastest_over_slowest": "3.6, 2.8, 2.1, 1.8"}}, "routes_in_PBEsol": {"barrier for hopping, in the easiest direction": "Routes of this height span the whole plane. On the corrected potential one of them has 2 moves, of 1.5 and 1.5 Å, and advances by (-2.7, 0.0) Å."}, "sites_and_saddles_in_PBEsol": {"lowest site": {"place": "an fcc hollow (above no atom of the second layer)", "nearest_neighbours_A": "3 Rh at 2.24", "height_over_the_clean_slab's_outermost_atom_A": 1.67, "most_displaced_atom_of_the_slab": "Rh, by 0.09 Å", "adatom's_Bader_charge_e": -0.22, "adatom's_Hirshfeld_moment_muB": 0.0, "change_in_the_work_function_eV": -0.01, "atoms_around_the_adatom_A": "S 0.00 0.00 0.00; Rh -1.37 -0.79 -1.59; Rh 1.37 -0.79 -1.59; Rh 0.00 1.58 -1.59; Rh 0.00 -3.13 -1.66; Rh -2.71 1.57 -1.66; Rh 2.71 1.57 -1.66; Rh -1.33 0.77 -3.81; Rh 0.00 -1.54 -3.81; Rh 1.33 0.77 -3.81"}, "saddle of the hop": {"energy_over_the_lowest_site_eV": 0.505, "place": "a bridge", "nearest_neighbours_A": "2 Rh at 2.19", "height_over_the_clean_slab's_outermost_atom_A": 1.7, "most_displaced_atom_of_the_slab": "Rh, by 0.09 Å", "adatom's_Bader_charge_e": -0.25, "adatom's_Hirshfeld_moment_muB": 0.0, "change_in_the_work_function_eV": 0.0, "adatom's_rough_share_of_the_motion_along_the_path": 0.87, "atoms_around_the_adatom_A": "S 0.00 0.00 0.00; Rh 0.71 1.23 -1.67; Rh -0.71 -1.23 -1.67; Rh 1.99 -1.15 -1.62; Rh -1.99 1.15 -1.61; Rh -0.68 0.39 -3.85; Rh 3.37 1.18 -1.69; Rh 0.67 -3.51 -1.69; Rh -0.68 3.51 -1.70; Rh -3.38 -1.17 -1.70"}, "other site 1": {"energy_over_the_lowest_site_eV": 0.017, "place": "an hcp hollow (above an atom of the second layer)", "nearest_neighbours_A": "3 Rh at 2.24", "height_over_the_clean_slab's_outermost_atom_A": 1.65, "most_displaced_atom_of_the_slab": "Rh, by 0.09 Å", "adatom's_Bader_charge_e": -0.22, "adatom's_Hirshfeld_moment_muB": 0.0, "change_in_the_work_function_eV": -0.02, "atoms_around_the_adatom_A": "S 0.00 0.00 0.00; Rh 1.38 0.80 -1.57; Rh 0.00 -1.59 -1.57; Rh -1.38 0.79 -1.57; Rh 2.71 -1.56 -1.66; Rh 0.00 3.12 -1.66; Rh -2.71 -1.56 -1.66; Rh 0.00 0.00 -3.81"}}, "clean_surface": {"work_function_eV": {"PBEsol": 5.29, "r²SCAN+rVV10": 5.21, "RPBE": 4.95}, "top_layer's_d_band_centre_from_the_Fermi_level_eV": {"PBEsol": {"Rh": -1.87}}, "largest_Hirshfeld_moment_of_an_atom_muB": {"PBEsol": 0.0, "r²SCAN+rVV10": 0.5, "RPBE": 0.0}}, "free_atom": {"moment_muB": {"PBEsol": 2.0, "r²SCAN+rVV10": 2.0, "RPBE": 2.0}}, "notes_on_the_results": {"doubts": ["The clean slab is magnetic in r²SCAN+rVV10 (up to 0.50 μB on an atom), but not in PBEsol and RPBE. That magnetism may be an error of the functional, which its values then carry."]}, "run_times": ["r²SCAN+rVV10 relaxation of a bulk metal in the DFT code (1 atoms): 9 s on 8 vCPUs (AMD EPYC).", "r²SCAN+rVV10 relaxation of a clean slab (64 atoms): 1,197 s on 16 vCPUs (AMD EPYC).", "PBEsol relaxation of a bulk metal in the DFT code (1 atoms): 8 s on 8 vCPUs (AMD EPYC).", "PBEsol relaxation of a clean slab, 2 runs (64 atoms): 31 to 162 s each on 16 vCPUs (AMD EPYC).", "search for sites and paths on the learned potential PET-MAD-S v1.6.0 (65 atoms): 172 s on 8 vCPUs (AMD EPYC).", "PBEsol single points that steer the search in the DFT code (65 atoms): 14 s on one H100.", "search for sites and paths on the learned potential PET-OMat-S v1.0.0, corrected to the DFT points so far, 2 runs (65 atoms): 69 to 73 s each on 8 vCPUs (AMD EPYC).", "PBEsol points that settle a minimum, and its search for lower states, in the DFT code, 2 runs (65 atoms): 28 to 33 s each on one H100.", "PBEsol points that settle a saddle, and its search for lower states, in the DFT code (65 atoms): 39 s on one H100.", "PBEsol single point of a clean slab, with the search for lower states, in the DFT code (64 atoms): 168 s on 16 vCPUs (AMD EPYC).", "PBEsol states of a free atom in the DFT code (1 atoms): 37 s on 8 vCPUs (AMD EPYC).", "PBEsol single points for the adatom's vibrations in the DFT code, 2 runs (65 atoms): 18 to 20 s each on one H100.", "r²SCAN+rVV10 single point of a clean slab, with the search for lower states, in the DFT code (64 atoms): 282 s on 16 vCPUs (AMD EPYC).", "r²SCAN+rVV10 states of a free atom in the DFT code (1 atoms): 236 s on 8 vCPUs (AMD EPYC).", "r²SCAN+rVV10 points that settle a minimum, and its search for lower states, in the DFT code, 2 runs (65 atoms): 39 to 47 s each on one H100.", "r²SCAN+rVV10 points that settle a saddle, and its search for lower states, in the DFT code (65 atoms): 36 s on one H100.", "RPBE relaxation of a bulk metal in the DFT code (1 atoms): 8 s on 8 vCPUs (AMD EPYC).", "RPBE relaxation of a clean slab, 2 runs (64 atoms): 42 to 255 s each on 16 vCPUs (AMD EPYC).", "RPBE single point of a clean slab, with the search for lower states, in the DFT code (64 atoms): 211 s on 16 vCPUs (AMD EPYC).", "RPBE states of a free atom in the DFT code (1 atoms): 31 s on 8 vCPUs (AMD EPYC).", "RPBE points that settle a minimum, and its search for lower states, in the DFT code, 2 runs (65 atoms): 31 to 43 s each on one H100.", "RPBE points that settle a saddle, and its search for lower states, in the DFT code (65 atoms): 32 s on one H100."]}